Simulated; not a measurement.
{"formula": "Ba4As2Te", "space_group": "I4_1/amd", "property": "dielectric response", "method": {"name": "r²SCAN perturbation theory for the field, and r²SCAN+rVV10 finite displacements for the vibrations, at 0 K", "program": "dft", "known_error": "In our tests against measurements, in r²SCAN, electronic permittivities of main-group and closed-shell compounds were typically 4% too high (65 crystals)."}, "notes": ["In our tests on crystals that have gaps under 1.5 eV and no Pb or Bi, the electronic permittivity was up to 40% off.", "The indices and the reflectance, at normal incidence, hold well below the gap and above the vibrations, and the polarisability is by Clausius and Mossotti's relation. A single permittivity is a mean over directions, and the single index and the reflectance follow from the mean electronic permittivity. The principal indices are listed lowest first, and the birefringence is their spread.", "Tensors have x along a and y in the plane of a and b, and a Born tensor is that of the atom at its site's listed position, with a row for each direction of the field.", "The listed frequencies are harmonic, at Γ and transverse, with each degenerate set given once, and a negative one is imaginary. Stability away from Γ wasn't calculated.", "The values leave out spin–orbit coupling.", "The remaining notes are on the crystal's structure and ground state.", "Without spin–orbit coupling, a narrow gap in r²SCAN+rVV10 of a compound of Sb, Te, Hg or Tl can be too wide as well as too narrow."], "caution": "Some of these results are doubtful; see the notes after them.", "structure": {"origin_choice": 2, "cell": {"a": 10.544, "c": 10.757}, "sites": [["Ba", "16h", 0, 0.067, 0.7124], ["As", "8c", 0, 0, 0], ["Te", "4b", 0, 0.25, 0.375]], "relaxed_in": "r²SCAN+rVV10", "starting_structure": "a calculated one from the Alexandria database"}, "values": {"static_permittivity": null, "electronic_permittivity": 6.42, "ionic_permittivity": null, "refractive_index": 2.53, "principal_refractive_indices": [2.49, 2.49, 2.619], "birefringence": 0.129, "reflectance_below_the_gap": 0.188, "electronic_polarisability_Å3_per_formula_unit": 45.9, "static_permittivity_tensor": null, "electronic_permittivity_tensor": [[6.2, 0, 0], [0, 6.2, 0], [0, 0, 6.86]], "born_charges_e": [{"site": "Ba", "mean": 2.25, "tensor": [[2.06, 0, 0], [0, 2.24, -0.19], [0, -0.23, 2.43]]}, {"site": "As", "mean": -3.23, "tensor": [[-2.5, 0, 0], [0, -3.73, 0.56], [0, 0.53, -3.47]]}, {"site": "Te", "mean": -2.51, "tensor": [[-2.37, 0, 0], [0, -2.37, 0], [0, 0, -2.79]]}], "infrared_active_frequencies_cm-1": [29, 41, 54, 88, 96, 113, 128, 131, 152, 153], "permittivity_that_each_adds": null, "other_optical_frequencies_cm-1": [-37, 42, 60, 68, 70, 71, 79, 79, 83, 89, 89, 103, 104, 107, 109, 110, 123, 134, 162], "highest_polar_longitudinal_frequency_cm-1": 181}, "ground_state": {"method": "r²SCAN+rVV10", "program": "dft", "energy_above_hull_meV_per_atom": 77, "magnetic_order": "none"}, "notes_on_the_results": {"notes": ["The least direct gap is only 0.94 eV in r²SCAN+rVV10, whose gaps are usually too narrow, so the electronic permittivity and the figures that grow with it may be too large. In our tests r²SCAN's ε∞ was 7% above measurement in GaAs, but 29% in Cu₂O, whose band edge has d states.", "The static permittivity is too unsure to count as a result. A vibration at Γ is imaginary, at 37i cm⁻¹, so in r²SCAN+rVV10 the crystal would distort, unless zero-point motion or heat holds it. The ions' response holds only at a minimum. Moving the atoms along the vibration at 37i cm⁻¹ would lower the space group to I-42d. As calculated, the static permittivity would be 11.4 in the plane of a and b and 28.7 along c, with a mean of 17.2.", "The lowest optical vibration's kinetic energy is 51% Ba and 49% As, and the highest one's 91% As.", "The structure's symmetry forbids piezoelectricity."]}, "run_times": {"this_property": ["r²SCAN+rVV10 finite-difference Γ-point phonons with their ground state, 2 runs (14 atoms): 54 s (45 k-points) and 3.9 min (192 k-points) on 16 vCPUs (AMD EPYC).", "r²SCAN DFPT permittivity and Born charges with their ground state (14 atoms, 45 k-points, further k-points of its own for the field's response): 51 s on 16 vCPUs (Intel Xeon).", "Together these used 90 vCPU-minutes."]}}